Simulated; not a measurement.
{"formula": "Mo3Pd2N", "space_group": "P4_132", "property": "dilute substitutional solute", "of": {"solute": "Ba"}, "method": {"name": "r²SCAN supercell, relaxed in a fixed cell and corrected for its strain", "program": "dft", "known_error": "In pure non-magnetic metals, plain r²SCAN missed 22 measured heats of solution by 0.13 eV on average and up to 0.5, 32 changes of volume by 0.6 Å³ and up to 3.8, with transition metals' the worst, and 18 bindings with a vacancy by 0.07 eV and up to 0.2, and all three heats at saturation were 0.3 to 0.7 eV too high; no compound was checked."}, "notes": ["One atom of Ba took the place of one of Mo or Pd or N in a supercell of 48 atoms that repeats every 9.6 Å, and the atoms were relaxed in the fixed cell. Each of three unlike sites was calculated."], "values": {"replaces": "Mo", "heat_of_solution_from_its_element_eV": 4.29, "chemical_potential_of_the_replaced_atom_for_that_heat_from_its_element_eV": -0.08, "heat_of_solution_at_saturation_eV": 5.98, "change_of_volume_Å3_per_solute_atom": 16.0}, "structure": {"cell": {"a": 6.823}, "sites": [["Mo", "12d", 0.125, 0.2019, 0.4519], ["Pd", "8c", 0.0601, 0.0601, 0.0601], ["N", "4a", 0.375, 0.375, 0.375]], "relaxed_in": "r²SCAN", "starting_structure": "a measured one from the Crystallography Open Database"}, "ground_state": {"method": "r²SCAN", "program": "dft", "energy_above_hull_meV_per_atom": 0, "magnetic_order": "none"}, "notes_on_the_results": {"notes": ["Its heat of solution on Mo is 4.29 eV, counted from bcc Ba (space group Im-3m). That is for the growth of the host that favours the solute most, with a chemical potential, counted from the element at 0 K, of −0.08 eV for Mo, in equilibrium with N₂ gas at 1000 K and 1 bar and solid MoPd₂ from the Materials Project. The heat would be 5.99 eV on Pd and 9.39 eV on N, in the growth that favours each. So those differences needn't be site preferences. The Ba prefers the site of Mo to that of Pd by 1.79 eV where the host is grown poorest in Mo, the site of Mo to that of Pd by 1.62 eV where it is poorest in Pd, and the site of Mo to that of Pd by 1.67 eV where it is poorest in N. At saturation the heat on Mo is 5.98 eV, with chemical potentials, counted from the elements at 0 K, of −1.61 eV for Ba and 0.00 eV for Mo, in equilibrium with elemental Mo, solid Mo₅N₆ (structure by analogy) and solid BaPd₂ from the Materials Project. That heat depends on how stable solid Mo₅N₆ really is, for which only a predicted structure was used. The higher the heat at saturation, the less dissolves.", "With the Ba on Mo, relaxing moves the nearest atoms: 2 N by 0.29 Å outwards. The Ba ends 0.13 Å off the site, and as nearest neighbours has 2 N at 2.46 Å, 6 Pd at 2.85 to 2.94 Å and 2 Mo at 2.93 Å. By the cell's stress and the host's bulk modulus, each atom of Ba would swell the crystal by 16.0 Å³, or 121% of a mean atom's volume. For the fixed cell's strain, 0.24 eV has been taken off its energy there. For a large misfit, larger cells changed the heats by up to 0.2 eV in our three tests, and may change them by more. This state has no moments, and no run started with one on the solute.", "On Pd the Ba would change the volume by +14.4 Å³, and has 3 Pd at 2.61 Å and 9 Mo at 2.86 to 3.08 Å. On N it would change the volume by +26.3 Å³, and has 6 Mo at 2.47 Å.", "No site between the atoms was calculated. Each cell was relaxed again after the Ba had been pushed 0.3 Å off its place, so that no symmetry could hold it. That gained no more than 0.02 eV. A lower form may still have been missed. Zero-point motion and the entropy of vibrations are left out."]}, "run_times": {"this_property": ["Choice of a supercell: 2 s on 16 vCPUs (AMD EPYC).", "r²SCAN single point, 9 runs: from 16 s (24 atoms, 432 k-points) to 2.8 min (48 atoms, 6×6×6 k-mesh) on 16 vCPUs (AMD EPYC), summing to 8.4 min.", "r²SCAN relaxation in a fixed cell, 9 runs (48 atoms, 3×3×3 k-mesh): from 22 s (5 steps) to 83 s (6 steps) on 16 vCPUs (AMD EPYC), summing to 6.8 min.", "Together these used 4.0 vCPU-hours.", "Its runs, timed or not, include those on the perfect crystal, but not any shared ones behind its elements' energies and its competing phases."]}}